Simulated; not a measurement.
{"formula": "V2O3", "space_group": "C2/c", "property": "effective masses", "method": {"name": "r²SCAN+U without spin–orbit coupling or phonons, as the bare bands' conductivity masses, averaged over each edge's carriers at 300 K", "program": "The DFT code and BoltzTraP2 26.3.1"}, "notes": ["A carrier's mass is the harmonic mean over directions.", "The distance to the next band is the least at one k-point, among the states within 0.1 eV of the edge.", "The moments are held in their order, which a real crystal may have lost at 300 K. Another order, even of nearly the same energy, can halve or double a heavy mass.", "Values are capped at 50 mₑ. A heavier mass is only rough, and the interpolation's noise can make it far too light.", "These masses can depend strongly on the U, and with the same U two codes differed by a quarter in one of our tests. Real carriers in such a crystal may hop as small polarons, which are left out.", "The remaining notes are on the crystal's structure and ground state.", "In our tests on oxides, the gap in r²SCAN with a U missed measured ones by 0.5 eV on average, and was about as often too wide as too narrow.", "r²SCAN+U can choose the wrong magnetic order, or give one to a crystal that really has none."], "caution": "Some of these results are doubtful; see the notes after them.", "values": {"electron_mass_mₑ": 2.1, "electron_masses_by_direction_mₑ": {"at 12° from the normal to the bc plane": 1.1, "at 12° from c": 1.8, "along b": "over 50"}, "electron_density_of_states_mass_mₑ": 3.9, "effective_density_of_conduction_states_at_300_K_per_cm3": 2e+20, "distance_to_the_next_conduction_band_of_its_spin_eV": 0.62, "hole_mass_mₑ": 5.0, "hole_masses_by_direction_mₑ": {"at 12° from the normal to the bc plane": 2.4, "along b": 11, "at 12° from c": 11}, "hole_density_of_states_mass_mₑ": 10, "effective_density_of_valence_states_at_300_K_per_cm3": 7.9e+20, "distance_to_the_next_valence_band_of_its_spin_eV": 0.0}, "structure": {"cell": {"a": 8.631, "b": 5.074, "c": 5.545, "beta": 123.34}, "sites": [["V", "8f", 0.0955, 0.2469, 0.0482], ["O", "4e", 0, 0.0696, 0.25], ["O", "8f", 0.1527, 0.4, 0.7579]], "relaxed_in": "r²SCAN+U (U = 1 eV on V)", "starting_structure": "a measured one from the Crystallography Open Database"}, "ground_state": {"method": "r²SCAN+U", "program": "dft", "energy_above_hull_meV_per_atom": 0, "magnetic_order": "antiferromagnetic", "kind_of_order_is_decided_in_this_method": false}, "notes_on_the_results": {"notes": ["Electrons: 1.14 mₑ at 12° from the normal to the bc plane, 1.77 at 12° from c and 70 along b, with a harmonic mean of 2.05. Their density-of-states mass, with all bands and valleys, is 3.94 mₑ. At the edge's own wavevector, the next band of its spin lies 0.90 eV higher. Among the states within 0.1 eV of the edge, that vertical distance falls to about 0.62 eV.", "The gap of these bands, 0.77 eV, is well under HSE06's, 2.12, but HSE06 can overstate the gaps of such compounds, so either may be the nearer.", "The magnetic cell is twice as large as the crystal's primitive cell. That folds the bands, so the next band can be the same one, brought from another wavevector.", "The remaining notes are on the crystal's structure and ground state.", "The magnetic order is undecided, since the states that were compared may fill their orbitals differently.", "Against the structure on which the magnetic orders were first compared, the lowest one's relaxation strains the crystal by up to 2.5% and shifts atoms by up to 0.07 Å."], "on_the_method": {"known_error": "We have no test on magnets or on bands as narrow as its holes', whose masses depend strongly on the functional and the U, and whose real carriers often hop as small polarons."}}, "run_times": {"this_property": ["r²SCAN+U single point with band energies, 6 runs (20 atoms, 200 k-points, spin-polarised): from 45 s (bands at 2 k-points) to 1.9 min (bands at 257 k-points) on 16 vCPUs, summing to 7.9 min.", "BoltzTraP2, band interpolation and Boltzmann transport (20 atoms, 14 bands, 600 irreducible k-points): 10 s on 4 vCPUs (Intel Xeon).", "Together these used 2.1 vCPU-hours."]}}